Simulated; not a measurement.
{"formula": "ZnMn2S4", "space_group": "Fd-3m", "property": "Bader charges", "method": {"name": "r²SCAN, with Bader's analysis of the density", "program": "our DFT code", "known_error": "In our tests on over 100 crystals, our DFT code's and VASP's mean charges of an element differed by 0.01 e in the median, and by about 0.3 e at most, in perchlorates, where our DFT code's match a calculation with all the electrons."}, "notes": ["A Bader charge is not an oxidation state: in a salt it's usually smaller, and in an alloy it also counts how the atoms share the space.", "Our own script averages the atoms' charges, and gives any maximum of the density on a bond between two like atoms of a non-metal or metalloid to those atoms.", "Electrons between the atoms, as in an electride, count as an atom's unless the density has a maximum there.", "The remaining notes are on the crystal's structure and ground state.", "Without a U, r²SCAN can turn an insulating sulfide or selenide with moments into a metal, as r²SCAN did GaV₄S₈ in our tests, though most such metals had no gap in HSE06 either.", "r²SCAN can give a metal moments that are too large, or that the real one lacks, and can choose the wrong order."], "caution": "The crystal's structure or ground state is in some doubt; see the notes after the results.", "structure": {"origin_choice": 2, "cell": {"a": 10.112}, "sites": [["Zn", "8a", 0.125, 0.125, 0.125], ["Mn", "16d", 0.5, 0.5, 0.5], ["S", "32e", 0.2579, 0.2579, 0.2579]], "relaxed_in": "r²SCAN", "starting_structure": "a calculated one from the Materials Project"}, "values": {"mean_charges_e": {"Zn": 0.96, "Mn": 1.36, "S": -0.92}, "mean_basin_volumes_Å3": {"Zn": 13.5, "Mn": 10.0, "S": 23.9}}, "ground_state": {"method": "r²SCAN", "program": "our DFT code", "energy_above_hull_meV_per_atom": 39, "magnetic_order": "ferromagnetic"}, "notes_on_the_results": {"notes": ["The remaining notes are on the crystal's structure and ground state.", "The Mn ions lie on a symmetry axis and, by a rough count from the net moment, may have their d level partly filled, and no run started from a Jahn–Teller distortion that alternates from ion to ion. So r²SCAN could have missed a gap that needs such a distortion, or an order of the orbitals or charges."]}, "run_times": {"this_property": ["Our DFT code, r²SCAN single point with Bader charges (14 atoms, 7×7×7 k-mesh, spin-polarised): 27 s on 4 vCPUs (AMD EPYC)."]}}